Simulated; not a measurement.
{"formula": "W2MoTe2Se4", "space_group": "P3m1", "property": "Bader charges", "method": {"name": "r²SCAN+rVV10, with Bader's analysis of the density", "program": "our DFT code", "known_error": "In our tests on over 100 crystals, our DFT code's and VASP's mean charges of an element differed by 0.01 e in the median, and by about 0.3 e at most, in perchlorates, where our DFT code's match a calculation with all the electrons."}, "notes": ["Sites are numbered by element in the order of the structure's list, and are given only where an element's atoms differ by 0.05 e or more.", "A Bader charge is not an oxidation state: in a salt it's usually smaller, and in an alloy it also counts how the atoms share the space.", "Our own script averages the atoms' charges, and gives any maximum of the density on a bond between two like atoms of a non-metal or metalloid to those atoms.", "The values leave out spin–orbit coupling.", "The remaining notes are on the crystal's structure and ground state.", "The ground state's two gaps alone don't show whether spin–orbit coupling has inverted the bands.", "Without spin–orbit coupling, a narrow gap in r²SCAN+rVV10 of a compound of Sb, Te, Hg or Tl can be too wide as well as too narrow.", "With spin–orbit coupling a gap in r²SCAN+rVV10 is usually too narrow, unless the bands are inverted, so it needn't be nearer the real one than the gap without."], "caution": "The crystal's structure or ground state is in some doubt; see the notes after the results.", "structure": {"cell": {"a": 3.376, "c": 20.884}, "sites": [["W", "1a", 0, 0, 0], ["W", "1a", 0, 0, 0.3604], ["Mo", "1b", "1/3", "2/3", 0.6714], ["Te", "1b", "1/3", "2/3", 0.0893], ["Te", "1b", "1/3", "2/3", 0.9106], ["Se", "1a", 0, 0, 0.5932], ["Se", "1a", 0, 0, 0.7497], ["Se", "1b", "1/3", "2/3", 0.2819], ["Se", "1b", "1/3", "2/3", 0.4389]], "relaxed_in": "r²SCAN+rVV10", "starting_structure": "a calculated one from the Alexandria database"}, "values": {"mean_charges_e": {"W": 0.94, "Mo": 1.08, "Te": -0.33, "Se": -0.58}, "charges_of_unlike_sites_e": {"W1": 0.67, "W2": 1.2, "Se1": -0.54, "Se2": -0.56, "Se3": -0.61, "Se4": -0.6}, "mean_basin_volumes_Å3": {"W": 15.3, "Mo": 14.2, "Te": 29.6, "Se": 25.5}}, "ground_state": {"method": "r²SCAN+rVV10", "program": "our DFT code", "energy_above_hull_meV_per_atom": 66, "magnetic_order": "none"}, "notes_on_the_results": {"notes": ["The remaining notes are on the crystal's structure and ground state.", "Another structure of this formula, one from the Materials Project in space group P-6m2, lies 26 meV per atom below the crystal."]}, "run_times": {"this_property": ["Our DFT code, r²SCAN+rVV10 single point with Bader charges (9 atoms, 242 k-points): 75 s on 4 vCPUs (Intel Xeon)."]}}